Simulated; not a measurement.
{"film": "amorphous In–Ga oxide (In:Ga = 1:2)", "defect": "one added H", "method": "Plane-wave PAW DFT in VASP 6.6.1, with the potentials In_d, Ga_d_GW, Zn, O and H, at 450 eV, in a periodic amorphous cell of about 72 metal atoms, made self-consistent at the one k-point (¼, ¼, ¼). Each run begins with a rough one in PBEsol, which in a charged cell gives a BRMIX warning, as it starts from neutral atoms. Every run is a single point at a structure that r²SCAN relaxed in our DFT code, in a cell that a learned potential had quenched. A defect's structure is a minimum from a search about one site. It needn't be the lowest there, nor its charge the stable one. The cell has one defect for about 100 O, and a uniform background cancels any charge. Its O are matched to the perfect film's by the least movement, which also names any vacant site, and a distance from the defect is from the nearest of that site and its H. r²SCAN and LAK are meta-GGAs, and HSE06 is a screened hybrid. A quadrupole coupling, as NMR sees it, is C_Q = eQV_zz/h, where V_zz is the largest principal value in size of the electric field gradient at the nucleus, with the atoms at rest and no spin. η is that tensor's asymmetry, from 0 to 1, and near 1 the sign of C_Q means little. Q is 2.85783 for ²H, −25.58 for ¹⁷O, 772 for ¹¹⁵In, 107 for ⁷¹Ga and 122 for ⁶⁷Zn, in mb (Pyykkö, Mol. Phys. 116, 1328, 2018), the last good to 8%. The cores are frozen, so their polarisation is left out. The atoms described are any H, any hydroxyl's O, the nearest metal to any H on metal and, where electrons are trapped, the nearby metal or pair of metals whose spheres gain most s electrons in r²SCAN. Beside an H, those must also match the metals that hold the electrons in our DFT code. If that leaves no O or no metal, the most changed one is added, which is that within 4 Å whose 1s level the defect moves most, up or down. In, Ga and Zn count as bonded to O within 2.65, 2.35 and 2.5 Å, and to H within 2.45, 2.2 and 2.25, and H to O within 1.3.", "film's_making": "The film is modelled by 8 cubic, periodic and stoichiometric cells of 180 atoms, with no surface and no hydrogen of their own. A learned potential cooled each from a melt, at 10 K/ps from 1,900 to 700 K, at no pressure. r²SCAN relaxed the cells to zero pressure, though a cube keeps a shear stress of about 1 GPa, and aged them: it put a vacancy (neutral, and +2) or a proton at each O, or a hydride beside each metal atom, relaxed, undid that and relaxed again, and kept any form that was over 0.04 eV lower with no O–O or metal–metal bond. A wider search can still find lower ones. A sputtered or ALD film isn't made so, and its structure may differ.", "known_errors": "Against PySCF's r²SCAN with all electrons in 11 small molecules, the gradients at In, Ga and Zn were on average 10 to 12% too small with the usual potentials, and 2 to 4% with semicore ones, which free the next s and p shells. With either they were about 4% too small at O, and 3% too large at H. In four cells of amorphous InGaZnO₄, semicore potentials raised In's by 10%, Ga's by 9% and Zn's by 4%. No value here is corrected for that. In five defects' cells with the usual potentials, a cutoff of 600 eV or four k-points moved an element's in r²SCAN by under 1% on average. No larger cell was tried, and no second code has repeated a film.", "lab_check": "Against seven measured couplings of Zn, Ga and O in crystalline oxides and hydroxides, r²SCAN's median miss was 20%, which misses our bar of 15%, LAK's 20% and HSE06's 18%. r²SCAN's were 20 to 26% too small at three Ga, 43% at the one Zn, and up to 17% too large at three O. With semicore potentials, which we tried afterwards, its median miss was 18%. We found none at In or H, or in a film.", "series": "Quadrupole couplings: added H atoms in amorphous In–Ga oxide (In:Ga = 1:2)", "cell": {"name": "cell 2, site 159", "atoms_with_no_defect": "In24 Ga48 O108", "side_Å": 13.1, "film's_density_g/cm³": 5.82}, "charge": "−1", "hydrogen_is": "a hydroxyl", "atoms_within_4_Å_of_the_defect_or_described_below,_by_their_numbers_in_this_cell,_xyz_in_Å": "H 180: 0.00 0.00 0.00; O 159: -0.26 -0.60 -0.72; O 138: 1.95 -0.70 1.08; In 20: 0.11 2.39 0.25; O 79: -1.89 1.47 -0.27; In 17: 1.04 -0.36 -2.42; O 133: -1.21 -1.36 1.99; In 6: -1.35 -2.35 0.15; In 22: -2.00 0.31 -1.93; In 15: 0.69 -1.02 2.71; O 96: 2.40 1.05 -1.47; Ga 43: 2.25 -2.20 0.04; In 23: 2.95 1.05 0.56; O 142: 0.66 -3.12 0.18; O 146: -2.70 -1.68 -1.50; O 75: -0.56 0.65 -3.41; O 104: -0.41 -2.12 -2.81; O 82: 2.50 -1.81 -1.78; O 89: 0.35 1.00 3.42; O 105: -1.62 2.55 2.13; Ga 26: -3.04 1.93 1.06", "about_this_form": ["In r²SCAN this form's highest filled level lies over the conduction edge or within 0.3 eV of it, so in a larger cell the band may take its electrons.", "Its H is bonded as at charge +1, and metals nearby trap the two further electrons. Except in Ga-rich films with no In, such forms nearly always lie over their site's form at +1 in HSE06, even with the Fermi level at the conduction edge.", "The film doesn't go back once this defect is undone, so its changes include a lasting rearrangement."], "nuclei": [{"nucleus": "²H of atom 180", "is": "a hydroxyl's H", "neighbours_(and_how_many_O_each_metal_has)": "nearest O at 0.971 and 2.34 Å; its O has In at 2.14 Å (6 O), In at 2.24 Å (6 O), In at 2.31 Å (5 O)", "C_Q_MHz": {"r²SCAN": 0.279, "LAK": 0.278, "HSE06": 0.28}, "η": {"r²SCAN": 0.06, "LAK": 0.06, "HSE06": 0.06}}, {"nucleus": "¹⁷O of atom 159", "is": "a hydroxyl's O", "neighbours_(and_how_many_O_each_metal_has)": "In at 2.14 Å (6 O), In at 2.24 Å (6 O), In at 2.31 Å (5 O); H at 0.971 Å", "from_the_defect_Å": 0.97, "in_the_perfect_film": "In at 2.11 Å (6 O), In at 2.20 Å (5 O), In at 2.24 Å (5 O), In at 2.29 Å (6 O)", "moved_from_there_Å": 0.58, "in_the_perfect_film_in_r²SCAN": {"C_Q_MHz": 2.48, "η": 0.8}, "C_Q_MHz": {"r²SCAN": -5.77, "LAK": -6.08, "HSE06": -5.67}, "η": {"r²SCAN": 0.8, "LAK": 0.73, "HSE06": 0.84}}, {"nucleus": "¹¹⁵In of atom 20", "is": "a metal with a share of the trapped electrons", "neighbours": "O at 2.13, 2.21, 2.27 and 2.57 Å; nearest metal In at 3.15 Å", "from_the_defect_Å": 2.41, "in_the_perfect_film": "O at 2.01, 2.09, 2.20, 2.23 and 2.26 Å; nearest metal Ga at 3.04 Å", "moved_from_there_Å": 0.56, "s_electrons_gained_in_r²SCAN": 0.22, "in_the_perfect_film_in_r²SCAN": {"C_Q_MHz": -410, "η": 0.43}, "C_Q_MHz": {"r²SCAN": 315, "LAK": 315, "HSE06": 331}, "η": {"r²SCAN": 0.39, "LAK": 0.43, "HSE06": 0.43}}, {"nucleus": "¹¹⁵In of atom 23", "is": "a metal with a share of the trapped electrons", "neighbours": "O at 2.07, 2.08, 2.11 and 2.19 Å; nearest metal In at 3.15 Å", "from_the_defect_Å": 3.18, "in_the_perfect_film": "O at 2.08, 2.09, 2.11, 2.18 and 2.21 Å; nearest metal Ga at 3.07 Å", "moved_from_there_Å": 0.18, "s_electrons_gained_in_r²SCAN": 0.05, "in_the_perfect_film_in_r²SCAN": {"C_Q_MHz": -194, "η": 0.96}, "C_Q_MHz": {"r²SCAN": -225, "LAK": -220, "HSE06": -233}, "η": {"r²SCAN": 0.46, "LAK": 0.46, "HSE06": 0.46}}], "other_atoms_within_4_Å": {"columns": "the atom (and its neighbours), its distance from the defect in Å, C_Q in MHz in the perfect film in r²SCAN, the same here in r²SCAN, LAK and HSE06, and η here in r²SCAN", "rows": ["O 138 (In2Ga) 2.34 6.37 6.30 5.88 6.55 0.12", "O 79 (In2Ga) 2.41 4.35 5.54 5.09 5.75 0.40", "In 17 (6 O) 2.65 166 -188 -185 -196 0.28", "O 133 (In2Ga) 2.70 5.12 5.11 4.62 5.44 0.35", "In 6 (6 O) 2.72 247 -221 -218 -233 0.86", "In 22 (5 O) 2.80 117 -146 -144 -153 0.52", "In 15 (5 O) 2.98 125 -158 -154 -166 0.74", "O 96 (In2Ga) 3.00 4.67 4.98 4.62 5.23 0.67", "Ga 43 (4 O) 3.15 9.6 -6.2 -6.1 -6.3 0.31", "O 142 (InGa2) 3.20 5.14 4.62 4.33 4.81 0.74", "O 146 (In2Ga2) 3.51 1.47 1.67 1.59 1.69 0.43", "O 75 (In2Ga) 3.52 4.30 4.92 4.62 5.06 0.70", "O 104 (In2Ga) 3.54 4.83 -5.46 -5.28 -5.63 0.75", "O 82 (InGa2) 3.56 5.37 5.38 5.04 5.59 0.39", "O 89 (In2Ga) 3.58 4.74 3.93 3.71 4.09 0.36", "O 105 (In2Ga2) 3.69 2.18 4.26 4.07 4.43 0.25", "Ga 26 (4 O) 3.75 23.8 14.6 14.6 15.2 0.34"]}, "run_times": ["r²SCAN ground state, with core levels and field gradients, in VASP, 2 runs (180 to 181 atoms): 746 to 780 s each on 16 vCPUs (AMD EPYC).", "LAK ground state, with core levels and field gradients, in VASP (181 atoms): 844 s on 16 vCPUs (AMD EPYC).", "HSE06 ground state, with core levels and field gradients, in VASP (181 atoms): 2,947 s on 16 vCPUs (AMD EPYC)."]}